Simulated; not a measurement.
{"formula": "Zr2Co2Si", "space_group": "Cmmm", "property": "magnetic ground state among collinear orders", "method": {"name": "r²SCAN", "program": "dft", "known_error": "On metals of V to Ni other than oxides and halides in our tests, it told rightly whether a magnet has a net moment or is an antiferromagnet in 82 of 96, made strong magnets' net moments 14% too large on average, and gave moments to 13 of 22 that have no magnetic order. Its competing phases and elements may have used any of our builds. Put on one zero, their energies agreed within 0.13 meV per atom in nine of ten, but about one magnetic run in fifty ended in another state."}, "notes": ["The moments are spins alone, and a site's is that within a sphere whose radius is about 0.4 of its atom's shortest bond.", "r²SCAN puts the magnetic metals Cr, Fe and Co too low in energy beside many of their compounds, so one that has been made can seem unstable, most of all where that element is among its competing phases.", "Plain r²SCAN's moments in the antiferromagnetic metals that we tested were about right where the measured ones are large, but 1 to 2 μB too high where those are about 2 μB or less. Plain r²SCAN also gives moments, small or large, to many metals that have no magnetic order."], "caution": "Some of these results are doubtful; see the notes after them.", "values": {"magnetic_order": "antiferromagnetic", "kind_of_order_is_decided_in_this_method": true, "net_moment_μB_per_formula_unit": 0.0, "site_moments_μB": {"Zr": [0.1, -0.1], "Co": [1.03, -1.03]}, "list_of_orders": [{"order": "the ground state's order (spins opposed in all of the Co–Co pairs at 2.58 Å, none at 3.21 Å and none at 4.58 Å)", "energy_meV_per_magnetic_atom": -30}, {"order": "spins opposed in half of the Co–Co pairs at 2.58 Å, none at 3.21 Å and none at 4.58 Å (0.8 μB on Co)", "energy_meV_per_magnetic_atom": -10.8}, {"order": "spins opposed in all of the Co–Co pairs at 2.58 Å, none at 3.21 Å and all at 4.58 Å (0.8 μB on Co)", "energy_meV_per_magnetic_atom": -8.5}, {"order": "spins opposed in half of the Co–Co pairs at 2.58 Å, none at 3.21 Å and all at 4.58 Å (0.7 μB on Co)", "energy_meV_per_magnetic_atom": -6.8}, {"order": "parallel spins (0.7 μB on Co)", "energy_meV_per_magnetic_atom": 0}]}, "structure": {"cell": {"a": 4.01, "b": 12.432, "c": 3.21}, "sites": [["Zr", "4i", 0, 0.1367, 0], ["Co", "4j", 0, 0.3169, 0.5], ["Si", "2c", 0.5, 0, 0.5]], "relaxed_in": "r²SCAN", "starting_structure": "a guess, made by putting other elements into a structure that a learned potential had relaxed, and scaling its cell"}, "ground_state": {"method": "r²SCAN", "program": "dft", "energy_above_hull_meV_per_atom": 231}, "notes_on_the_results": {"notes": ["By their coarse meshes of k-points, the list's energies can be several meV off.", "Another structure of this formula, one from Alexandria in space group C2/c, lies 126 meV per atom below the crystal.", "Spins are opposed in all of the Co–Co pairs at 2.61 Å and in none at 3.21 Å. The spins form alternating (100) layers, 2.0 Å apart.", "This is the lowest state found from 18 collinear starts. The list's distances and energies, per Co, are from rougher runs with fewer k-points, on the structure relaxed from parallel spins. With the two compared states relaxed and with the full k-points, this state lies 34 meV per Co below parallel spins. The list leaves out further states, from +7.8 up."]}}